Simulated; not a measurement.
{"formula": "K3NaTl4Br8", "space_group": "R-3m", "property": "spin–orbit splittings at the band edges", "method": {"name": "r²SCAN with spin–orbit coupling", "program": "dft", "known_error": "In our tests on 11 semiconductors with no atom heavier than tellurium, r²SCAN's split-off energies were typically 5% under the measured ones (in Carrier and Wei, arXiv:cond-mat/0403409), while its gaps are usually too narrow, and its spin splittings have had only one test against measurement (Sakano et al., arXiv:1205.3005)."}, "notes": ["The bands, and so the gap, were made self-consistent with spin–orbit coupling, with no atom moved.", "The crystal has an inversion, which with time reversal keeps every level twofold, so no band's spins are split.", "Coordinates of k are in the reciprocal axes of the conventional cell.", "The remaining notes are on the crystal's structure and ground state.", "Without spin–orbit coupling, the gap in r²SCAN+rVV10 of a halide of Tl or Pb is typically about 10% too narrow.", "With spin–orbit coupling a gap in r²SCAN+rVV10 is usually too narrow, so it needn't be nearer the real one than the gap without."], "values": {"r²SCAN_gap_without_the_coupling_eV": 3.55, "r²SCAN_gap_with_the_coupling_eV": 3.31, "valence_top_at": "zone-boundary point k = (0, 0, 1.5)", "conduction_bottom_at": "zone-boundary point k = (0, 0, 1.5)", "valence_spin_splitting_meV": 0, "valence_spin_splitting_coefficient_α_eV_Å": 0, "conduction_spin_splitting_meV": 0, "conduction_spin_splitting_coefficient_α_eV_Å": 0}, "structure": {"cell": {"a": 9.127, "c": 22.898}, "sites": [["K", "9d", 0.5, 0, 0.5], ["Na", "3b", 0, 0, 0.5], ["Tl", "3a", 0, 0, 0], ["Tl", "9e", 0.5, 0, 0], ["Br", "6c", 0, 0, 0.2474], ["Br", "18h", 0.1606, 0.8394, 0.5779]], "relaxed_in": "r²SCAN+rVV10", "starting_structure": "a calculated one from the Alexandria database"}, "ground_state": {"method": "r²SCAN+rVV10", "program": "dft", "energy_above_hull_meV_per_atom": 30, "magnetic_order": "none"}, "notes_on_the_results": {"notes": ["Without the coupling, the valence edge at the zone-boundary point k = (0, 0, 1.5) has three levels within 224 meV. With it, the second pair of levels there lies 231 meV lower than the first, and the third 233 meV lower. The closest fit to one threefold level has a split-off energy of 2.6 meV. That doesn't count as a value, since the fit misses one of the levels by 5.1 meV.", "Without the coupling, the conduction edge isn't a threefold level that lies clear of the other bands, so it gets no split-off energy."]}, "run_times": {"this_property": ["r²SCAN single point, 2 runs (16 atoms): 9 s (16 k-points) and 20 s (4×4×4 k-mesh) on 4 vCPUs (Intel Xeon).", "r²SCAN single point with band energies (16 atoms, 16 k-points, bands at 28 k-points): 11 s on 16 vCPUs (Intel Xeon).", "r²SCAN single point with band energies (16 atoms, 16 k-points, bands at 3 k-points): 10 s on 4 vCPUs (Intel Xeon).", "r²SCAN+SOC single point with band energies (16 atoms, 16 k-points, with a search for the band edges over many further k-points): 23 s on 16 vCPUs (Intel Xeon).", "Together these used 12 vCPU-minutes."]}}